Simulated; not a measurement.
{"formula": "C2H10BGa", "space_group": "P2_12_12_1", "property": "spin–orbit splittings at the band edges", "method": {"name": "r²SCAN with spin–orbit coupling", "program": "dft", "known_error": "In our tests on 11 semiconductors with no atom heavier than tellurium, r²SCAN's split-off energies were typically 5% under the measured ones (in Carrier and Wei, arXiv:cond-mat/0403409), while its gaps are usually too narrow, and its spin splittings have had only one test against measurement (Sakano et al., arXiv:1205.3005)."}, "notes": ["The bands, and so the gap, were made self-consistent with spin–orbit coupling, with no atom moved.", "Coordinates of k are in the reciprocal axes of the conventional cell.", "The remaining notes are on the crystal's structure and ground state.", "In a crystal of molecules, the gap in r²SCAN+rVV10 was typically 35 to 45% narrower than by G₀W₀ in our tests."], "structure": {"cell": {"a": 6.085, "b": 7.293, "c": 11.181}, "sites": [["Ga", "4a", 0.1113, 0.072, 0.3686], ["B", "4a", 0.0327, 0.8597, 0.1288], ["C", "4a", 0.0757, 0.4024, 0.0451], ["C", "4a", 0.1054, 0.9082, 0.7908], ["H", "4a", -0.007, 0.8304, 0.8473], ["H", "4a", -0.0132, 0.7627, 0.4475], ["H", "4a", 0.0635, 0.4787, 0.3165], ["H", "4a", 0.0354, 0.0427, 0.7722], ["H", "4a", 0.0851, 0.4406, 0.9509], ["H", "4a", 0.0859, 0.7379, 0.2021], ["H", "4a", 0.0985, 0.3015, 0.4477], ["H", "4a", 0.1269, 0.8361, 0.7062], ["H", "4a", 0.1984, 0.9052, 0.0781], ["H", "4a", 0.241, 0.4079, 0.0825]], "relaxed_in": "r²SCAN+rVV10", "starting_structure": "a measured one from the Crystallography Open Database"}, "values": {"r²SCAN_gap_without_the_coupling_eV": 5.8, "r²SCAN_gap_with_the_coupling_eV": 5.8, "valence_top_at": "Γ", "conduction_bottom_at": "near k = (0.33, 0, 0)", "valence_spin_splitting_meV": 0, "valence_spin_splitting_coefficient_α_eV_Å": "under 0.05", "conduction_spin_splitting_meV": 15}, "ground_state": {"method": "r²SCAN+rVV10", "program": "dft", "energy_above_hull_meV_per_atom": 92, "magnetic_order": "none"}, "notes_on_the_results": {"notes": ["Without the coupling, neither edge is a threefold level that lies clear of the other bands, so no split-off energy is given.", "Spins at the valence edge: the band's two branches lie within 1 meV of each other. Near Γ they have no splitting that is linear in k, or one with a coefficient under 0.05 eV Å. The fit gives about 0.008, which is too small to be resolved here.", "Spins at the conduction edge: the band's two branches lie 15 meV apart. The edge lies 0.172 Å⁻¹ from the zone-boundary point k = (0.5, 0, 0), where time reversal makes them meet, and 58 meV lower than the band there. That is more than the splitting, so the edge has been moved by something else, and no linear coefficient describes it. Close to that point the band's branches part by 2αk, with α of 0.52 eV Å along [1 0 0] and next to nothing across it, which doesn't count as the edge's.", "The remaining notes are on the crystal's structure and ground state.", "Its volume ends 12% smaller than in the measured structure from which it began. The calculation leaves out thermal and zero-point expansion."]}, "run_times": {"this_property": ["r²SCAN single point (56 atoms, 16 k-points): 24 s on 4 vCPUs (Intel Xeon).", "r²SCAN single point (56 atoms, 90 k-points): 12 s on 16 vCPUs (AMD EPYC).", "r²SCAN single point with band energies, 3 runs (56 atoms, 16 k-points): from 11 s (bands at 31 k-points) to 30 s (bands at 59 k-points) on 16 vCPUs (Intel Xeon), summing to 52 s.", "r²SCAN+SOC single point with band energies (56 atoms, 16 k-points, with a search for the band edges over many further k-points): 1.9 min on 16 vCPUs (Intel Xeon).", "Together these used 48 vCPU-minutes."]}}